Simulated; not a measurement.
{"series": "Competing phases: rutile TiO₂ with n times 1 Te for Ti, in the lowest arrangement found, stress-free", "what_changes": "the share", "about": "These values are gathered from the members' own records, and the series may have further members that aren't given here. A pair of members is compared in the methods that have both. The methods disagree on it if two put it in opposite orders, each by more than any stated margin, and it's otherwise too close to tell if one is within that margin. Signs are counted likewise. A percentage is null where the mean size is within the margin. Agreement between methods doesn't show that they're right.", "quantities": [{"quantity": "the anatase phase's energy over the rutile one's, in meV per formula unit", "methods_and_checks": [{"for": ["n = 0"], "about": "DFT in VASP at 0 K, in small ordered cells, from structures that the learned potential PET-MAD proposed. Each functional has its own relaxations, but for HSE06, which is on the r²SCAN+rVV10 structures. Of the checks against measurements that bear on such cells, r²SCAN+rVV10 passed none and missed 1, as the members' records say. Every method here puts undoped anatase, brookite and α-PbO₂-type TiO₂ below rutile, though all three are measured to lie above it."}, {"for": ["n = 1 in 16 formula units, Ti₁₅TeO₃₂", "n = 1 in 8 formula units, Ti₇TeO₁₆"], "about": "DFT in VASP at 0 K, in small ordered cells, from structures that the learned potential PET-MAD proposed. Each functional has its own relaxations, but for HSE06, which is on the r²SCAN+rVV10 structures. Of the checks against measurements that bear on such cells, r²SCAN+rVV10 passed none and missed 1, as the members' records say. A doped cell is one arrangement in one shape of cell, either of which can decide the sign of a change. Every method here puts undoped anatase, brookite and α-PbO₂-type TiO₂ below rutile, though all three are measured to lie above it."}], "members": [{"member": "n = 0", "r²SCAN+rVV10": -4.3, "PBEsol": -62.8, "LDA": -34.6, "HSE06": -91.3}, {"member": "n = 1 in 16 formula units, Ti₁₅TeO₃₂", "r²SCAN+rVV10": 26.0, "PBEsol": -35.5, "LDA": -5.1, "HSE06": -66.0}, {"member": "n = 1 in 8 formula units, Ti₇TeO₁₆", "r²SCAN+rVV10": 38.4, "PBEsol": -17.5, "LDA": 13.0, "HSE06": -55.7}], "agreement": {"margin": 1.5, "all methods": {"on_each_member's_sign": {"agree": 1, "disagree": 2}, "on_each_pair's_order": {"agree": 3, "disagree": 0}}, "PBEsol against r²SCAN+rVV10": {"on_each_member's_sign": {"agree": 1, "disagree": 2}, "on_each_pair's_order": {"agree": 3, "disagree": 0}, "mean_difference": -58.6, "mean_absolute_difference_as_percent_of_the_mean_size": 256.0, "mean_absolute_difference_in_changes_between_members_as_percent_of_their_mean_size": 13.1}, "LDA against r²SCAN+rVV10": {"on_each_member's_sign": {"agree": 2, "disagree": 1}, "on_each_pair's_order": {"agree": 3, "disagree": 0}, "mean_difference": -28.9, "mean_absolute_difference_as_percent_of_the_mean_size": 126.3, "mean_absolute_difference_in_changes_between_members_as_percent_of_their_mean_size": 13.3}, "HSE06 against r²SCAN+rVV10": {"on_each_member's_sign": {"agree": 1, "disagree": 2}, "on_each_pair's_order": {"agree": 3, "disagree": 0}, "mean_difference": -91.0, "mean_absolute_difference_as_percent_of_the_mean_size": 397.5, "mean_absolute_difference_in_changes_between_members_as_percent_of_their_mean_size": 16.6}}}, {"quantity": "the brookite phase's energy over the rutile one's, in meV per formula unit", "methods_and_checks": [{"for": ["n = 0"], "about": "DFT in VASP at 0 K, in small ordered cells, from structures that the learned potential PET-MAD proposed. Each functional has its own relaxations, but for HSE06, which is on the r²SCAN+rVV10 structures. Of the checks against measurements that bear on such cells, r²SCAN+rVV10 passed none and missed 1, as the members' records say. Every method here puts undoped anatase, brookite and α-PbO₂-type TiO₂ below rutile, though all three are measured to lie above it."}, {"for": ["n = 1 in 16 formula units, Ti₁₅TeO₃₂", "n = 1 in 8 formula units, Ti₇TeO₁₆"], "about": "DFT in VASP at 0 K, in small ordered cells, from structures that the learned potential PET-MAD proposed. Each functional has its own relaxations, but for HSE06, which is on the r²SCAN+rVV10 structures. Of the checks against measurements that bear on such cells, r²SCAN+rVV10 passed none and missed 1, as the members' records say. A doped cell is one arrangement in one shape of cell, either of which can decide the sign of a change. Every method here puts undoped anatase, brookite and α-PbO₂-type TiO₂ below rutile, though all three are measured to lie above it."}], "members": [{"member": "n = 0", "r²SCAN+rVV10": -15.7, "PBEsol": -41.3, "LDA": -31.4, "HSE06": -40.8}, {"member": "n = 1 in 16 formula units, Ti₁₅TeO₃₂", "r²SCAN+rVV10": -12.3, "PBEsol": -34.5, "LDA": -23.2, "HSE06": -45.4}, {"member": "n = 1 in 8 formula units, Ti₇TeO₁₆", "r²SCAN+rVV10": -18.2, "PBEsol": -33.3, "LDA": -22.5, "HSE06": -51.9}], "agreement": {"margin": 1.5, "all methods": {"on_each_member's_sign": {"agree": 3, "disagree": 0}, "on_each_pair's_order": {"agree": 0, "disagree": 2, "too_close_to_tell": 1}}, "PBEsol against r²SCAN+rVV10": {"on_each_member's_sign": {"agree": 3, "disagree": 0}, "on_each_pair's_order": {"agree": 1, "disagree": 1, "too_close_to_tell": 1}, "mean_difference": -21.0, "mean_absolute_difference_as_percent_of_the_mean_size": 136.1, "mean_absolute_difference_in_changes_between_members_as_percent_of_their_mean_size": 178.0}, "LDA against r²SCAN+rVV10": {"on_each_member's_sign": {"agree": 3, "disagree": 0}, "on_each_pair's_order": {"agree": 1, "disagree": 1, "too_close_to_tell": 1}, "mean_difference": -10.3, "mean_absolute_difference_as_percent_of_the_mean_size": 66.9, "mean_absolute_difference_in_changes_between_members_as_percent_of_their_mean_size": 193.2}, "HSE06 against r²SCAN+rVV10": {"on_each_member's_sign": {"agree": 3, "disagree": 0}, "on_each_pair's_order": {"agree": 2, "disagree": 1}, "mean_difference": -30.6, "mean_absolute_difference_as_percent_of_the_mean_size": 198.9, "mean_absolute_difference_in_changes_between_members_as_percent_of_their_mean_size": 145.8}}}, {"quantity": "the α-PbO₂-type phase's energy over the rutile one's, in meV per formula unit", "methods_and_checks": [{"for": ["n = 0"], "about": "DFT in VASP at 0 K, in small ordered cells, from structures that the learned potential PET-MAD proposed. Each functional has its own relaxations, but for HSE06, which is on the r²SCAN+rVV10 structures. Of the checks against measurements that bear on such cells, r²SCAN+rVV10 passed none and missed 1, as the members' records say. Every method here puts undoped anatase, brookite and α-PbO₂-type TiO₂ below rutile, though all three are measured to lie above it."}, {"for": ["n = 1 in 16 formula units, Ti₁₅TeO₃₂", "n = 1 in 8 formula units, Ti₇TeO₁₆"], "about": "DFT in VASP at 0 K, in small ordered cells, from structures that the learned potential PET-MAD proposed. Each functional has its own relaxations, but for HSE06, which is on the r²SCAN+rVV10 structures. Of the checks against measurements that bear on such cells, r²SCAN+rVV10 passed none and missed 1, as the members' records say. A doped cell is one arrangement in one shape of cell, either of which can decide the sign of a change. Every method here puts undoped anatase, brookite and α-PbO₂-type TiO₂ below rutile, though all three are measured to lie above it."}], "members": [{"member": "n = 0", "r²SCAN+rVV10": -26.6, "PBEsol": -22.4, "LDA": -28.5, "HSE06": -6.2}, {"member": "n = 1 in 16 formula units, Ti₁₅TeO₃₂", "r²SCAN+rVV10": -26.7, "PBEsol": -22.5, "LDA": -28.5, "HSE06": -11.3}, {"member": "n = 1 in 8 formula units, Ti₇TeO₁₆", "r²SCAN+rVV10": -30.1, "PBEsol": -21.4, "LDA": -28.7, "HSE06": -14.2}], "agreement": {"margin": 1.5, "all methods": {"on_each_member's_sign": {"agree": 3, "disagree": 0}, "on_each_pair's_order": {"agree": 0, "disagree": 0, "too_close_to_tell": 3}}, "PBEsol against r²SCAN+rVV10": {"on_each_member's_sign": {"agree": 3, "disagree": 0}, "on_each_pair's_order": {"agree": 0, "disagree": 0, "too_close_to_tell": 3}, "mean_difference": 5.7, "mean_absolute_difference_as_percent_of_the_mean_size": 20.5, "mean_absolute_difference_in_changes_between_members_as_percent_of_their_mean_size": 128.6}, "LDA against r²SCAN+rVV10": {"on_each_member's_sign": {"agree": 3, "disagree": 0}, "on_each_pair's_order": {"agree": 0, "disagree": 0, "too_close_to_tell": 3}, "mean_difference": -0.767, "mean_absolute_difference_as_percent_of_the_mean_size": 6.1, "mean_absolute_difference_in_changes_between_members_as_percent_of_their_mean_size": 94.3}, "HSE06 against r²SCAN+rVV10": {"on_each_member's_sign": {"agree": 3, "disagree": 0}, "on_each_pair's_order": {"agree": 2, "disagree": 0, "too_close_to_tell": 1}, "mean_difference": 17.2, "mean_absolute_difference_as_percent_of_the_mean_size": 62.0, "mean_absolute_difference_in_changes_between_members_as_percent_of_their_mean_size": 142.9}}}]}